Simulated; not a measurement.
{"formula": "Mn2Co4AlGe", "space_group": "R-3m", "property": "magnetic moments under pressure", "method": {"name": "r²SCAN, from cells of slightly less and more volume with the shape and atoms relaxed, at 0 K", "program": "dft", "known_error": "In our tests of r²SCAN on three strongly magnetic metals, the net moment's fall with pressure was within 12% of the measured one in two of them, but three times too small in YFe₂, and in 29 crystals whose d ln m/d ln V was 1 or more, another meta-GGA found no magnetic order in half, and typically differed by a factor of two in the rest."}, "notes": ["The remaining notes are on the crystal's structure and ground state.", "r²SCAN can give a metal moments that are too large, or that the real one lacks, and can choose the wrong order."], "structure": {"cell": {"a": 4.011, "c": 19.653}, "sites": [["Mn", "6c", 0, 0, 0.2517], ["Co", "6c", 0, 0, 0.1258], ["Co", "6c", 0, 0, 0.376], ["Al", "3a", 0, 0, 0], ["Ge", "3b", 0, 0, 0.5]], "relaxed_in": "r²SCAN", "starting_structure": "a guess, made by putting other elements into another crystal's structure, and relaxing or resizing it with learned potentials"}, "values": {"log_moment_slope_with_log_volume": 0.47, "hydrostatic_bulk_modulus_GPa": 203}, "ground_state": {"method": "r²SCAN", "program": "dft", "energy_above_hull_meV_per_atom": 0, "magnetic_order": "ferromagnetic"}, "notes_on_the_results": {"notes": ["With 2% less and more volume (steps of 0.02 in ln V), and the shape and atoms relaxed, in the same magnetic order, the pressure changes by +4.27 and −3.85 GPa, which is a bulk modulus of 203 GPa. Each 1% of volume changes a by 0.33% and c by 0.34%.", "The integral of the spin density's size, which is 1.37 μB per atom, changes by −0.89% when squeezed and by +1.01% when stretched, so d ln m/d ln V is 0.47. The net moment changes by −0.039 and +0.055 μB per formula unit."]}, "run_times": {"this_property": ["r²SCAN relaxation in a fixed cell, 5 runs (8 atoms, 864 k-points, spin-polarised): from 12 s (1 step) to 19 s (3 steps) on 16 vCPUs (AMD EPYC), summing to 83 s."]}}